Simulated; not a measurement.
{"formula": "Sc2C", "space_group": "P-3m1", "property": "magnetic moments under pressure", "method": {"name": "r²SCAN, from cells of slightly less and more volume with the shape and atoms relaxed, at 0 K", "program": "dft", "known_error": "In our tests of r²SCAN on three strongly magnetic metals, the net moment's fall with pressure was within 12% of the measured one in two of them, but three times too small in YFe₂, and in 29 crystals whose d ln m/d ln V was 1 or more, another meta-GGA found no magnetic order in half, and typically differed by a factor of two in the rest."}, "notes": ["The remaining notes are on the crystal's structure and ground state.", "A real form can lie above another if it is made at high pressure or temperature. DFT can also misrank two forms, as r²SCAN puts rutile above anatase, and hcp Co above bcc."], "caution": "The crystal's structure or ground state is in some doubt; see the notes after the results.", "values": {"log_moment_slope_with_log_volume": 0.65, "hydrostatic_bulk_modulus_GPa": 79.9}, "structure": {"cell": {"a": 3.338, "c": 5.611}, "sites": [["Sc", "2d", "1/3", "2/3", 0.2185], ["C", "1a", 0, 0, 0]], "relaxed_in": "r²SCAN", "starting_structure": "a calculated one from the Materials Project"}, "ground_state": {"method": "r²SCAN", "program": "dft", "energy_above_hull_meV_per_atom": 25, "magnetic_order": "antiferromagnetic"}, "notes_on_the_results": {"notes": ["With 2% less and more volume (steps of 0.02 in ln V), and the shape and atoms relaxed, in the same magnetic order, the pressure changes by +1.67 and −1.52 GPa, which is a bulk modulus of 79.9 GPa. Each 1% of volume changes a by 0.27% and c by 0.45%.", "The integral of the spin density's size, which is 0.28 μB per atom, changes by −1.27% when squeezed and by +1.31% when stretched, so d ln m/d ln V is 0.65.", "The remaining notes are on the crystal's structure and ground state.", "The crystal lies 25 meV per atom above another structure of this formula, one built by analogy with a form of Lu₂C, in space group R-3m.", "Only some starts reach its moments, and DFT often gives such a metal moments that the real one lacks, so this one's may not be real."]}, "run_times": {"this_property": ["r²SCAN relaxation in a fixed cell, 5 runs (6 atoms, 972 k-points, spin-polarised): from 14 s (1 step) to 30 s (3 steps) on 16 vCPUs (AMD EPYC), summing to 1.7 min."]}}